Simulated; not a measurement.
{"material": "amorphous Si₇₃B₂₇ oxide", "family": "silicate glasses and oxynitrides", "design": {"base": "Si", "second": "B", "second_percent": 27, "third": null, "third_percent": 0, "fourth": null, "fourth_percent": 0, "nitrogen": 0}, "nominal_atomic_percent": {"B": 9.42, "O": 65.1, "Si": 25.48}, "method": "One cell of this glass, which learned potentials quenched from the melt and DFT then relaxed. One cell's values scatter about the glass's. Springs kept the hot anions from pairing. So fast a quench leaves more disorder than a real glass has, and the composition may really crystallise or unmix. VASP then calculated the cells in r²SCAN+rVV10 at one k-point, without spin. A cell counts as relaxed if no force is over 0.15 eV/Å. A learned potential proposes how the ions follow a strain or a field, and directions in which it slides are pinned. That can leave one cell's modulus a fifth too high. The moduli are Voigt's averages, an upper bound. Neighbours are counted within 1.32 times the cation's usual distance to its three nearest anions, and their means are over the cations. The mean bond length averages each kind of bond's median. The formation energy is from the elements' crystals and molecules, whose runs had their own cutoff and k-meshes, with no correction. The electrons' responses are plain r²SCAN's. The spectrum is of independent electrons on a finer mesh, with the empty bands raised by HSE06's shift. Tauc's line is fitted where α is 30,000 to 200,000 per cm, and no gap is given where it ends well below the cells' lowest transitions. The index is at 633 nm, from ε∞ in a finite field, with that spectrum's dispersion.", "check_against_measurements": {"summary": "Against measurements on dense films and bulk glasses of oxides and oxynitrides, this method's mean error, and its root-mean-square error in a change, were: density 1% low and 5% (45 cases); Young's modulus 18% low and 21% (29 cases); index 1% high and 3% (34 cases); dielectric constant κ 3% low and 37% (76 cases); Tauc gap 13% low and 23% (31 cases, and 1 with no value). Over amorphous materials of all sorts, they were 1% high and 2% for 50 bond lengths, and 1% high and 13% for 53 coordination numbers. No formation energy or thermal conductivity was compared.", "properties": {"density": {"bar": "met", "least_change_taken_as_resolved": "12%"}, "Young's modulus": {"bar": "missed, with an error in a change of 21% (23% among films), against a bar of 11% and 64% for predicting no change", "least_change_taken_as_resolved": "26%"}, "refractive index": {"bar": "missed, with an error in a change of 4.1% among films, against a bar of 3.5% and 19% for predicting no change", "least_change_taken_as_resolved": "7%"}, "dielectric constant κ": {"bar": "missed, with an error in a change of 37% (45% among films), against a bar of 15% and 90% for predicting no change", "least_change_taken_as_resolved": "45%"}, "Tauc gap": {"bar": "missed, with an error in a change of 23%, against a bar of 9% and 39% for predicting no change", "least_change_taken_as_resolved": "26%"}, "mean bond length": {"bar": "missed, with an error in a change of 2.7% among films, against a bar of 2% and 22% for predicting no change", "least_change_taken_as_resolved": "4%"}, "mean coordination number": {"bar": "missed, with an error in a change of 13% (15% among films), against a bar of 10% and 69% for predicting no change", "least_change_taken_as_resolved": "17%"}}}, "atoms_in_the_cell": {"B": 10, "O": 67, "Si": 26}, "density_g_per_cm3": 2.078, "youngs_modulus_gpa": 42.071, "mean_coordination": 3.722, "mean_bond_length_angstrom": 1.564, "formation_energy_ev_per_atom": -2.838, "static_dielectric_constant": 3.565, "refractive_index": 1.452, "tauc_gap_ev": 8.167, "bulk_modulus_gpa": 26.029, "shear_modulus_gpa": 17.094, "electronic_dielectric_constant": 2.088, "hse06_gap_between_levels_at_gamma_ev": 7.038, "failures": [], "structure_from_the_learned_potential": {"cubic_cell_side_angstrom": 11.484, "positions_angstrom": {"B": [[7.081, 7.14, 0.304], [9.027, 2.333, 3.421], [0.983, 1.461, 2.714], [6.406, 10.979, 0.205], [6.921, 3.628, 3.346], [10.79, 0.947, 4.55], [7.394, 4.861, 7.794], [5.856, 8.194, 9.843], [7.402, 4.945, 1.179], [3.436, 8.218, 10.331]], "O": [[1.572, 1.003, 6.745], [3.487, 11.026, 4.352], [8.423, 7.417, 0.331], [4.543, 8.298, 9.515], [11.034, 3.729, 0.151], [10.762, 8.239, 6.447], [7.327, 0.289, 11.12], [5.709, 6.536, 4.938], [3.108, 9.216, 11.197], [11.256, 11.041, 8.132], [7.8, 2.722, 3.848], [11.463, 9.212, 10.08], [8.448, 1.609, 9.149], [5.256, 10.716, 11.01], [1.46, 10.347, 2.494], [1.667, 7.231, 5.83], [2.41, 3.415, 7.497], [9.445, 8.016, 8.914], [2.454, 4.883, 5.394], [9.44, 7.387, 4.25], [1.46, 5.198, 1.016], [9.554, 1.272, 4.098], [0.463, 1.399, 3.973], [10.414, 9.271, 2.366], [2.336, 1.217, 2.611], [5.969, 4.101, 4.206], [1.299, 4.902, 9.891], [7.23, 4.961, 6.436], [0.953, 5.862, 3.528], [9.133, 9.66, 4.822], [10.523, 6.18, 1.77], [9.666, 3.007, 2.416], [9.44, 1.695, 0.157], [7.863, 5.934, 8.507], [2.605, 7.153, 10.239], [0.528, 7.085, 8.663], [10.609, 6.634, 10.763], [0.24, 1.671, 1.595], [6.189, 7.95, 11.154], [9.637, 11.006, 10.194], [2.959, 0.395, 11.411], [1.076, 7.802, 1.776], [6.929, 1.709, 6.709], [2.811, 5.881, 7.929], [4.471, 8.786, 5.254], [4.705, 4.636, 6.566], [5.311, 10.981, 6.431], [4.111, 1.685, 6.769], [1.332, 9.876, 6.433], [6.582, 6.013, 0.908], [6.792, 8.297, 8.857], [7.135, 3.717, 8.495], [1.898, 2.756, 11.143], [10.886, 0.142, 5.642], [0.601, 0.421, 10.419], [8.167, 7.872, 6.668], [6.077, 10.47, 3.997], [7.833, 8.796, 2.682], [5.36, 8.262, 2.837], [3.936, 10.605, 1.849], [8.639, 4.896, 0.566], [0.548, 8.75, 4.216], [2.68, 1.34, 9.048], [6.571, 10.498, 1.454], [5.823, 1.211, 8.714], [3.348, 6.859, 3.812], [6.964, 3.982, 2.025]], "Si": [[9.57, 6.25, 0.465], [3.112, 4.707, 6.857], [7.166, 2.108, 8.31], [8.717, 0.791, 10.53], [10.442, 2.533, 1.078], [4.822, 10.347, 5.027], [0.651, 6.235, 1.982], [10.874, 7.761, 9.607], [5.502, 0.951, 7.102], [8.068, 7.528, 8.247], [5.89, 5.035, 5.523], [2.822, 11.178, 2.878], [0.731, 8.528, 5.786], [2.085, 6.231, 4.612], [1.828, 6.238, 9.156], [3.814, 10.573, 0.226], [2.694, 1.84, 7.523], [11.153, 10.774, 9.716], [0.533, 11.267, 6.737], [6.399, 9.528, 2.719], [1.991, 1.268, 10.504], [9.352, 8.254, 5.659], [1.084, 4.151, 11.296], [9.243, 8.814, 3.403], [4.741, 7.587, 4.189], [0.53, 9.052, 2.651]]}}, "structure_relaxed_by_dft": {"cubic_cell_side_angstrom": 11.515, "positions_angstrom": {"B": [[7.105, 7.176, 0.314], [9.059, 2.338, 3.438], [0.99, 1.444, 2.711], [6.43, 10.999, 0.214], [6.952, 3.647, 3.369], [10.829, 0.93, 4.562], [7.41, 4.873, 7.825], [5.878, 8.218, 9.87], [7.424, 4.976, 1.192], [3.438, 8.253, 10.341]], "O": [[1.579, 0.996, 6.766], [3.495, 11.048, 4.352], [8.451, 7.456, 0.354], [4.563, 8.311, 9.548], [11.062, 3.735, 0.16], [10.8, 8.277, 6.455], [7.367, 0.267, 11.163], [5.715, 6.553, 4.961], [3.108, 9.264, 11.198], [11.306, 11.06, 8.155], [7.833, 2.739, 3.872], [11.491, 9.232, 10.103], [8.452, 1.602, 9.18], [5.278, 10.743, 11.046], [1.462, 10.375, 2.494], [1.673, 7.252, 5.841], [2.404, 3.418, 7.495], [9.47, 8.031, 8.934], [2.45, 4.901, 5.402], [9.479, 7.414, 4.262], [1.451, 5.211, 1.026], [9.592, 1.281, 4.125], [0.476, 1.36, 3.974], [10.44, 9.302, 2.385], [2.348, 1.211, 2.602], [5.997, 4.119, 4.231], [1.302, 4.926, 9.932], [7.227, 4.979, 6.469], [0.954, 5.895, 3.536], [9.152, 9.687, 4.838], [10.55, 6.205, 1.777], [9.687, 2.997, 2.413], [9.476, 1.692, 0.145], [7.884, 5.947, 8.535], [2.594, 7.195, 10.242], [0.512, 7.094, 8.683], [10.631, 6.662, 10.798], [0.239, 1.664, 1.595], [6.22, 7.987, 11.183], [9.676, 11.04, 10.209], [2.989, 0.414, 11.427], [1.073, 7.829, 1.778], [6.939, 1.714, 6.731], [2.793, 5.886, 7.946], [4.485, 8.81, 5.267], [4.7, 4.648, 6.577], [5.315, 11.017, 6.442], [4.119, 1.689, 6.795], [1.35, 9.898, 6.447], [6.606, 6.047, 0.917], [6.816, 8.306, 8.879], [7.157, 3.72, 8.519], [1.889, 2.763, 11.17], [10.93, 0.124, 5.657], [0.619, 0.408, 10.447], [8.203, 7.882, 6.685], [6.083, 10.495, 4.007], [7.849, 8.815, 2.706], [5.376, 8.28, 2.852], [3.939, 10.628, 1.84], [8.663, 4.928, 0.566], [0.564, 8.778, 4.222], [2.681, 1.358, 9.068], [6.587, 10.509, 1.463], [5.828, 1.214, 8.737], [3.354, 6.885, 3.827], [7.0, 4.018, 2.051]], "Si": [[9.594, 6.281, 0.473], [3.105, 4.719, 6.868], [7.176, 2.11, 8.336], [8.743, 0.783, 10.558], [10.471, 2.529, 1.077], [4.827, 10.375, 5.038], [0.65, 6.26, 1.988], [10.897, 7.781, 9.633], [5.512, 0.954, 7.121], [8.092, 7.542, 8.266], [5.896, 5.05, 5.546], [2.83, 11.202, 2.875], [0.742, 8.554, 5.794], [2.088, 6.253, 4.621], [1.82, 6.259, 9.178], [3.824, 10.61, 0.215], [2.695, 1.845, 7.538], [11.195, 10.798, 9.74], [0.545, 11.286, 6.754], [6.415, 9.549, 2.732], [2.0, 1.276, 10.529], [9.385, 8.281, 5.677], [1.082, 4.164, 11.331], [9.264, 8.839, 3.418], [4.752, 7.606, 4.205], [0.529, 9.08, 2.658]]}}, "run_times": ["melt and quench on the learned potential PET-MAD-S 1.6 (with VASP's single points, to correct its pressure) (103 atoms): 7,369 s on 4 vCPUs (AMD EPYC).", "r²SCAN+rVV10 relaxation in VASP, 6 runs (98 to 103 atoms): 267 to 592 s each on 16 vCPUs (AMD EPYC, Intel Xeon).", "r²SCAN response to a field in VASP, 4 runs (98 to 103 atoms): 655 to 1,531 s each on 16 vCPUs (AMD EPYC, Intel Xeon).", "r²SCAN response to a field in VASP (again, by damped steps, as the Born charges had missed their sum rule), 3 runs (98 to 103 atoms): 1,503 to 2,003 s each on 16 vCPUs (AMD EPYC, Intel Xeon).", "r²SCAN+rVV10 force constants in VASP, 4 runs (98 to 103 atoms): 392 to 739 s each on 16 vCPUs (AMD EPYC, Intel Xeon).", "r²SCAN+rVV10 elastic constants in VASP, 6 runs (98 to 103 atoms): 740 to 1,042 s each on 16 vCPUs (AMD EPYC, Intel Xeon).", "HSE06 levels in VASP, 4 runs (98 to 103 atoms): 130 to 225 s each on 16 vCPUs (AMD EPYC).", "r²SCAN optical spectrum in VASP, 4 runs (98 to 103 atoms): 430 to 717 s each on 16 vCPUs (AMD EPYC, Intel Xeon).", "melt and quench on the learned potential PET-MAD-S 1.6, 5 runs (98 to 103 atoms): 2,999 to 7,600 s each on 4 vCPUs (AMD EPYC, Intel Xeon)."]}